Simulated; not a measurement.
{"formula": "MnPd6Ge", "space_group": "P4/mmm", "property": "relaxed structure and formation energy", "method": {"name": "r²SCAN", "program": "dft", "known_error": "On magnetic metals in our tests, it missed measured formation enthalpies by 0.08 eV per atom and volumes by 2% on average. Its competing phases and elements may have used any of our builds. Put on one zero, their energies agreed within 0.13 meV per atom in nine of ten, but about one magnetic run in fifty ended in another state."}, "notes": ["A learned potential took the relaxation's first steps, and DFT finished it. No distortion of lower symmetry was looked for, except any that an order of spins or orbitals brings, so the crystal may be unstable against one.", "The hull is built from a list of measured and predicted phases of these elements, in the same method. Most of those were relaxed by a learned potential and then loosely by DFT, which in a few left the potential's cell as it was.", "In our tests the cohesive energies of 22 transition metals missed by 0.4 eV per atom on average, and a compound carries its elements' errors in proportion.", "The states at the Fermi level are averaged over about 0.1 eV.", "A label such as Pd1 counts that element's sites, in the structure's order.", "Our list of phases has no other structure of this formula, so none was compared.", "r²SCAN can give a metal moments that are too large, or that the real one lacks, and can choose the wrong order."], "values": {"formation_energy_eV_per_atom": -0.345, "energy_above_hull_meV_per_atom": 56, "cohesive_energy_eV_per_atom": 4.31, "band_gap_eV": 0.0, "states_at_fermi_level_per_eV_per_atom": 0.66, "unenhanced_sommerfeld_coefficient_mJ_per_K2_per_mol_of_atoms": 1.55, "density_g_per_cm3": 10.73, "volume_Å3_per_atom": 14.82, "magnetic_order": "ferromagnetic", "kind_of_order_is_decided_in_this_method": true, "net_moment_μB_per_formula_unit": 4.91, "dimensions_of_bonding": 3, "is_polar": false, "nearest_neighbours_Å": {"Pd–Ge": 2.73, "Pd–Pd": 2.73, "Mn–Pd": 2.77}, "neighbours": {"Mn": "12 Pd (8 at 2.77 and 4 at 2.78 Å) [cuboctahedron]", "Pd1": "8 Pd at 2.77 Å and 4 Mn at 2.78 Å [cuboctahedron]", "Pd2": "8 Pd at 2.73 Å and 4 Ge at 2.78 Å [cuboctahedron]", "Pd3": "8 Pd (2 at 2.73, 2 at 2.77 and 4 at 2.78 Å), 2 Ge at 2.73 Å and 2 Mn at 2.77 Å [cuboctahedron]", "Ge": "12 Pd (8 at 2.73 and 4 at 2.78 Å) [cuboctahedron]"}, "shortest_distances_of_other_pairs_Å": {"Mn–Ge": 3.84, "Mn–Mn": 3.93, "Ge–Ge": 3.93}, "lowest_mixture_of_other_formulas": [{"formula": "Pd3Ge", "space_group": "Pnma", "share_of_atoms": 0.5, "formation_energy_eV_per_atom": -0.439, "structure_is_by_analogy": true}, {"formula": "MnPd3", "space_group": "I4/mmm", "share_of_atoms": 0.5, "formation_energy_eV_per_atom": -0.364, "structure_is_from": "the Materials Project"}], "energy_above_that_mixture_meV_per_atom": 56}, "structure": {"cell": {"a": 3.929, "c": 7.679}, "sites": [["Mn", "1a", 0, 0, 0], ["Pd", "1c", 0.5, 0.5, 0], ["Pd", "1d", 0.5, 0.5, 0.5], ["Pd", "4i", 0, 0.5, 0.2537], ["Ge", "1b", 0, 0, 0.5]], "relaxed_in": "r²SCAN", "before_relaxation": {"source": "a calculated one from the Alexandria database", "space_group": "P4/mmm", "cell": {"a": 3.949, "c": 7.778}, "sites": [["Mn", "1a", 0, 0, 0], ["Pd", "1c", 0.5, 0.5, 0], ["Pd", "1d", 0.5, 0.5, 0.5], ["Pd", "4i", 0, 0.5, 0.252], ["Ge", "1b", 0, 0, 0.5]]}}, "notes_on_the_results": {"notes": ["The formation energy is relative to antiferromagnetic δ-Mn (lower in r²SCAN than its usual form), fcc Pd (ferromagnetic in r²SCAN, unlike the real metal; the moments lower that metal by about 10 meV per Pd atom) and diamond Ge."]}, "run_times": {"relaxation_and_ground_state": ["The learned potential PET-OMat, first guess at the structure, which DFT may not use (8 atoms): 12 s on 4 vCPUs (AMD EPYC).", "r²SCAN single point, 10 runs (spin-polarised): from 8 s (8 atoms, 64 k-points) to 71 s (8 atoms, 784 k-points) on 4 vCPUs, summing to 3.9 min.", "r²SCAN single point, 5 runs (spin-polarised): from 14 s (16 atoms, 192 k-points, light settings) to 56 s (32 atoms, 196 k-points) on 16 vCPUs (AMD EPYC), summing to 2.3 min.", "r²SCAN relaxation, 2 runs (8 atoms, spin-polarised): 12 s (300 k-points, 6 steps) and 14 s (784 k-points, 4 steps) on 16 vCPUs.", "r²SCAN single point with band energies (8 atoms, 784 k-points, bands at 175 k-points, spin-polarised): 19 s on 16 vCPUs (AMD EPYC).", "Together these used 65 vCPU-minutes."]}}